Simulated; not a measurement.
{"formula": "C3H3AgN2O3S", "space_group": "P2_1/c", "property": "Bader charges", "method": {"name": "r²SCAN+rVV10, with Bader's analysis of the density", "program": "our DFT code", "known_error": "In our tests on over 100 crystals, our DFT code's and VASP's mean charges of an element differed by 0.01 e in the median, and by about 0.3 e at most, in perchlorates, where our DFT code's match a calculation with all the electrons."}, "notes": ["Sites are numbered by element in the order of the structure's list, and are given only where an element's atoms differ by 0.05 e or more.", "A Bader charge is not an oxidation state: in a salt it's usually smaller, and in an alloy it also counts how the atoms share the space.", "Our own script averages the atoms' charges, and gives any maximum of the density on a bond between two like atoms of a non-metal or metalloid to those atoms.", "The remaining notes are on the crystal's structure and ground state.", "r²SCAN+rVV10 puts Cu's and Ag's filled d levels too high, so such a compound's gap is typically 0.6 to 1.1 eV too narrow, and can close."], "caution": "The crystal's structure or ground state is in some doubt; see the notes after the results.", "structure": {"cell": {"a": 7.039, "b": 5.471, "c": 14.291, "beta": 90.9}, "sites": [["Ag", "2a", 0, 0, 0], ["Ag", "2b", 0.5, 0, 0], ["C", "4e", 0.1558, 0.0496, 0.2086], ["C", "4e", 0.2527, 0.5907, 0.7759], ["C", "4e", 0.2854, 0.6854, 0.2337], ["O", "4e", 0.175, 0.5691, 0.9531], ["O", "4e", 0.3556, 0.2401, 0.8817], ["O", "4e", 0.5019, 0.6433, 0.9055], ["N", "4e", 0.1299, 0.5807, 0.6308], ["N", "4e", 0.2081, 0.6985, 0.1478], ["H", "4e", 0.1045, 0.2348, 0.2128], ["H", "4e", 0.2182, 0.5787, 0.0934], ["H", "4e", 0.3567, 0.5243, 0.2599], ["S", "4e", 0.3258, -0.005, 0.3886]], "relaxed_in": "r²SCAN+rVV10", "starting_structure": "a measured one from the Crystallography Open Database"}, "values": {"mean_charges_e": {"Ag": 0.7, "C": 0.27, "O": -1.4, "N": -0.81, "H": 0.28, "S": 3.45}, "charges_of_unlike_sites_e": {"Ag1": 0.66, "Ag2": 0.74, "C1": 0.52, "C2": -0.18, "C3": 0.48, "N1": -0.76, "N2": -0.86, "H1": 0.12, "H2": 0.54, "H3": 0.18}, "mean_basin_volumes_Å3": {"Ag": 21.3, "C": 9.6, "O": 15.6, "N": 11.7, "H": 4.2, "S": 4.9}}, "ground_state": {"method": "r²SCAN+rVV10", "program": "our DFT code", "energy_above_hull_meV_per_atom": 284, "magnetic_order": "none"}, "notes_on_the_results": {"notes": ["The remaining notes are on the crystal's structure and ground state.", "Its volume ends 6% smaller and its cell's a ends 7% shorter than in the measured structure from which it began. The calculation leaves out thermal and zero-point expansion."]}, "run_times": {"this_property": ["Our DFT code, r²SCAN+rVV10 single point with Bader charges (52 atoms, 80 k-points): 35 s on 16 vCPUs (AMD EPYC)."]}}